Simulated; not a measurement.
{"formula": "ScHf4Zr3N8", "space_group": "R-3m", "property": "optical response and colour of a metal", "method": {"name": "r²SCAN", "program": "dft", "known_error": "In our tests on 21 metals, its reflectance near 633 nm missed the measured one by 4 percentage points in the median, but by 19 to 28 in copper, TiN and AuAl₂, and in an earlier test by 38 in VN."}, "notes": ["The spectrum is that of independent particles, without local fields or spin–orbit coupling. The free electrons' damping isn't calculated, but taken as 0.1 eV. The transitions between bands are smeared by 0.1 eV, and their lifetimes, which would smooth peaks and dips, are left out.", "A reflectance is a flat surface's at normal incidence, and the colour is that of its mirror reflection in daylight. They and ε are means over polarisations. The film is free-standing and has that mean ε, and the sunlight is AM1.5G. The sphere is far smaller than the wavelength, and a value for a range is a mean over photon energy.", "The lowest plasmon is taken as the first energy at which ε₁ rises through zero with an ε₂ under 2, or under 5 if that zero is sharp. The strongest peak of energy loss can lie far higher."], "values": {"unscreened_plasma_energy_of_free_electrons_eV": 6.96, "polarisation_of_plasmon_and_onset": "none, as they are those of the mean ε", "lowest_plasmon_eV": 3.14, "interband_onset_eV": null, "width_of_clear_window_above_plasmon_eV": 0.09, "reflectance_percent": {"450 nm": 78, "550 nm": 91, "633 nm": 94, "650 nm": 94}, "permittivity_at_633_nm": {"ε1": -13, "ε2": 1.6}, "interband_ε2": {"0.5 eV": 90, "0.75 eV": 22, "1 eV": 8.2, "1.25 eV": 3.9, "1.5 eV": 2.2, "2 eV": 0.96, "3 eV": 0.67, "5 eV": 3.1}, "plasmonic_quality_−ε1/ε2_at_633_nm": 8.1, "colour_CIELAB": {"L*": 96, "a*": -3, "b*": 10, "C*": 11}, "sunlight_absorbed_by_an_opaque_piece_percent": 12, "daylight_through_a_10_nm_film_percent": 69, "width_of_hyperbolic_range_eV": 0.0, "absorption_of_a_small_sphere_in_water_um2_per_um3": {"400 to 700 nm": 67, "700 to 1350 nm": 0.81}, "mean_interband_ε2_from_800_to_2500_nm": 17}, "structure": {"cell": {"a": 6.425, "c": 15.762}, "sites": [["Sc", "3a", 0, 0, 0], ["Hf", "3b", 0, 0, 0.5], ["Hf", "9d", 0.5, 0, 0.5], ["Zr", "9e", 0.5, 0, 0], ["N", "6c", 0, 0, 0.2464], ["N", "18h", 0.1649, 0.8351, 0.0859]], "relaxed_in": "r²SCAN", "starting_structure": "a calculated one from the Alexandria database"}, "ground_state": {"method": "r²SCAN", "program": "dft", "energy_above_hull_meV_per_atom": 37, "magnetic_order": "none"}, "notes_on_the_results": {"notes": ["With the transitions between bands, the lowest plasmon lies at 3.14 eV, where the mean ε₁ rises through zero and ε₂, with the free electrons' part, is 1.0. By axis, the lowest plasmons are: 3.14 eV across c and 3.16 eV along c.", "The mean ε₂ of the transitions between bands is already over 1 at 0.3 eV, the lowest energy that is looked at, so no onset is given. But it falls under 1 higher up. Counting only energies below 5 eV, it stays there longest from 1.97 eV, and that stretch ends at 3.23 eV. It stays under 1 from the plasmon up to 3.23 eV, which is a clear window of 0.09 eV, less than the transitions are smeared by.", "Between 0.5 and 5 eV, a small sphere of it in water absorbs with its most prominent peak at 2.69 eV, where its cross-section for each volume is 330 μm² per μm³ and ε is −3.4 + 0.86i. The sphere's plasmon needs ε₁ near −3.5 and a small ε₂."]}, "run_times": {"this_property": ["r²SCAN single point with independent-particle optics (16 atoms, 7×7×7 k-mesh, 199 bands, k·p interpolation between the k-points): 3.1 min on 4 vCPUs (AMD EPYC)."]}}